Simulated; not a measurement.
{"formula": "Na2SrOsCl8", "space_group": "P2/m", "property": "relaxed structure and formation energy", "method": {"name": "r²SCAN+rVV10", "program": "dft"}, "notes": ["The values with spin–orbit coupling rest on a further run, with no atom moved and the spins started along c. All the others leave it out.", "The hull is built from a list of measured and predicted phases of these elements, in the same method. Most of those were relaxed by a learned potential and then loosely by DFT, which in a few left the potential's cell as it was.", "In our tests the cohesive energies of 22 transition metals missed by 0.4 eV per atom on average, and a compound carries its elements' errors in proportion.", "A label such as Cl1 counts that element's sites, in the structure's order.", "The formation energy is relative to bcc Na, fcc Sr (ferromagnetic in r²SCAN+rVV10, unlike the real metal; the moments lower that metal by about 8 meV per Sr atom), hcp Os and Cl₂ molecules.", "Our list of phases has no other structure of this formula, so none was compared.", "Its gap is called direct or indirect in the zone of the magnetic cell, which is twice as large as the crystal's primitive cell and folds its bands.", "Without a U, the gap in r²SCAN+rVV10 of a compound with moments on an open d shell can be several times too narrow.", "With spin–orbit coupling a gap in r²SCAN+rVV10 is usually too narrow, so it needn't be nearer the real one than the gap without.", "The magnetic orders were compared without spin–orbit coupling, which is strong on Os, and can change which is lowest.", "r²SCAN+rVV10 can choose the wrong magnetic order, or give one to a crystal that really has none."], "caution": "Some of these results are doubtful; see the notes after them.", "structure": {"cell": {"a": 6.162, "b": 8.193, "c": 6.221, "beta": 90.14}, "sites": [["Na", "2i", 0, 0.2496, 0], ["Sr", "1g", 0.5, 0, 0.5], ["Os", "1h", 0.5, 0.5, 0.5], ["Cl", "2m", 0.2325, 0, 0.855], ["Cl", "2n", 0.2893, 0.5, 0.8066], ["Cl", "4o", 0.2732, 0.2973, 0.3511]], "relaxed_in": "r²SCAN+rVV10", "before_relaxation": {"source": "a calculated one from the Alexandria database", "space_group": "P2/m", "cell": {"a": 6.336, "b": 8.353, "c": 6.447, "beta": 90.05}, "sites": [["Na", "2i", 0, 0.2446, 0], ["Sr", "1g", 0.5, 0, 0.5], ["Os", "1h", 0.5, 0.5, 0.5], ["Cl", "2m", 0.2185, 0, 0.833], ["Cl", "2n", 0.2827, 0.5, 0.7897], ["Cl", "4o", 0.2866, 0.2982, 0.3466]]}}, "values": {"formation_energy_eV_per_atom": -1.657, "energy_above_hull_meV_per_atom": 84, "cohesive_energy_eV_per_atom": 3.6, "band_gap_eV": 0.72, "gap_is_direct": true, "least_direct_gap_eV": 0.72, "density_g_per_cm3": 3.21, "volume_Å3_per_atom": 26.17, "magnetic_order": "antiferromagnetic", "kind_of_order_is_decided_in_this_method": true, "net_moment_μB_per_formula_unit": 0.0, "formation_energy_with_spin_orbit_eV_per_atom": -1.659, "band_gap_with_spin_orbit_eV": 0.55, "dimensions_of_bonding": 3, "is_polar": false, "nearest_neighbours_Å": {"Os–Cl": 2.31, "Na–Cl": 2.66, "Sr–Cl": 2.76}, "neighbours": {"Na": "6 Cl (2 at 2.66, 2 at 2.78 and 2 at 2.97 Å) [NaCl₆ octahedron, uneven bonds, angles 79 to 100°]", "Sr": "6 Cl (2 at 2.76 and 4 at 2.96 Å) [SrCl₆ octahedron, angles 69 to 111°]", "Os": "6 Cl (2 at 2.31 and 4 at 2.36 Å) [OsCl₆ octahedron]", "Cl1": "2 Na at 2.66 Å and 1 Sr at 2.76 Å", "Cl2": "1 Os at 2.31 Å and 2 Na at 2.97 Å", "Cl3": "1 Os at 2.36 Å, 1 Na at 2.78 Å and 1 Sr at 2.96 Å"}, "lowest_mixture_of_other_formulas": [{"formula": "Na2OsCl6", "space_group": "P2_1/c", "share_of_atoms": 0.75, "formation_energy_eV_per_atom": -1.344, "structure_is_from": "Alexandria"}, {"formula": "SrCl2", "space_group": "Pnma", "share_of_atoms": 0.25, "formation_energy_eV_per_atom": -2.932, "structure_is_by_analogy": true}], "energy_above_that_mixture_meV_per_atom": 84}, "notes_on_the_results": {"notes": ["DFT reaches this structure both by itself and after a learned potential has taken the relaxation's first steps. No distortion of lower symmetry was looked for, except any that an order of spins or orbitals brings, so the crystal may be unstable against one.", "Through its 6 Cl, Na shares edges with 2 Na, and corners with 4 Sr and 4 Os. Through its 6 Cl, Sr shares edges with 2 Os, and corners with 8 Na. Through its 6 Cl, Os shares edges with 2 Sr, and corners with 8 Na.", "The SrCl₂ in the mixture lies 9 meV per atom below a measured form, which is in space group Fm-3m (COD 1541509).", "By the formula's charges, its Os has four 5d electrons, and in an octahedron spin–orbit coupling usually leaves such an ion with no moment (J = 0). So the real crystal may well have no moments on Os, and no order of them. In our tests K₂OsBr₆ and Ba₂YIrO₆ kept their moments even with the coupling, though both are really non-magnetic (Warzanowski et al., doi:10.1103/PhysRevB.108.125120, 2023; and Hammerath et al., arXiv:1707.06027, 2017)."], "on_the_method": {"known_error": "On compounds with a large volume per atom in our tests, it missed measured formation enthalpies by 0.06 eV per atom and volumes by 1.7% on average. Its competing phases and elements may have used any of our builds. Put on one zero, their energies agreed within 0.13 meV per atom in nine of ten, but about one magnetic run in fifty ended in another state."}}, "run_times": {"relaxation_and_ground_state": ["The learned potential PET-MAD, first guess at the structure, which DFT may not use (12 atoms): 17 s on 4 vCPUs (AMD EPYC).", "r²SCAN+rVV10 single point, 4 runs (12 atoms, 36 k-points): from 10 s (light settings) to 30 s (spin-polarised) on 4 vCPUs (Intel Xeon), summing to 86 s.", "r²SCAN+rVV10 single point, 16 runs (spin-polarised): from 7 s (12 atoms, 48 k-points, light settings) to 28 s (12 atoms, 192 k-points) on 16 vCPUs, summing to 4.1 min.", "r²SCAN+rVV10 relaxation, 2 runs (12 atoms, spin-polarised, 5 steps): 17 s (72 k-points) and 37 s (36 k-points) on 16 vCPUs (Intel Xeon).", "r²SCAN+rVV10 single point with band energies, 3 runs (24 atoms, spin-polarised): from 19 s (3×3×3 k-mesh, bands at 10 k-points) to 96 s (75 k-points, bands at 85 k-points) on 16 vCPUs (Intel Xeon), summing to 3.2 min.", "r²SCAN+rVV10+SOC single point with band energies, 2 runs (24 atoms, 3×3×3 k-mesh): 64 s (with a search for the band edges over many further k-points) and 93 s (bands at 10 k-points) on 16 vCPUs (Intel Xeon).", "Together these used 3.0 vCPU-hours."]}}